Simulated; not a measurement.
{"molecule": "HfMeCl3", "what": "The cross section and rate for the ionisation of trichloro(methyl)hafnium by electrons, with its polarisability, in the gas", "formula": "CH3Cl3Hf", "ligands": {"Me": "methyl"}, "about": "Each species is calculated as one molecule in vacuum, in its lowest form found. Molecules are chosen to fill series, and some have never been made.", "series": ["The ions of MMeCl3, in the gas", "The ions of HfCl3X, in the gas", "The ions of HfMeX3, in the gas", "The ions of HfMe₄₋ₙClₙ, in the gas", "The ions of HfMeClₙ, in the gas"], "method": {"structure": "The lowest form found of the neutral, a singlet, from starts that the learned potential OrbMol-v2 proposed. It was relaxed in ωB97X-D3(BJ), in PySCF.", "cross_section": "The binary-encounter-Bethe (BEB) model of Kim and Rudd (Phys. Rev. A 50, 3954), a formula with no fitted constant, on the binding and kinetic energies of Hartree–Fock orbitals from PySCF 2.15.1. Those are in def2-TZVP. The level with the largest share (100%) of the orbital that ωB97X-D3(BJ)'s ion lacks is moved to ωB97M-V's vertical ionisation energy, as is any that lies above that, and the others keep Hartree–Fock's energies, which are often too deep. The rates depend strongly on those levels, so they're rougher than the peak. It's the total over all the ions that a collision gives, but leaves out excitation followed by autoionisation. Orbitals of like energies are listed together. Atoms beyond Ne have that basis uncontracted, and SBKJC core potentials, after Huo and Kim (Chem. Phys. Lett. 319, 576). Ionisation from those cores is left out.", "on_G₀W₀'s_levels": "The same sum, on ωB97X-D3(BJ)'s orbitals in that basis, with their binding energies from PySCF's G₀W₀ (density-fitted, by analytic continuation), and with no level moved. Each estimates a band of the photoelectron spectrum, without spin–orbit coupling, though beyond about 20 eV a real band often breaks up into satellites. Levels that DFT puts deeper than 40 eV only keep DFT's energies, and are marked so. A level's make-up is Löwdin's, in the free atoms' orbitals.", "dipole_and_polarisability": "ωB97M-V without its VV10 term, in PySCF, with all electrons in x2c-TZVPPall and diffuse functions. The polarisability is the electronic part alone, from the dipole in small static fields."}, "checks_against_measurements": ["On 1 measured peak cross section of a transition metal's compound, BEB on Hartree–Fock's levels is off by 0.30 Å² (2.0%), but that is too few to judge. BEB on G₀W₀'s levels is off by 9.7%.", "The rates, and the cross sections away from the peak, aren't checked.", "On 23 measured first photoelectron bands of transition metals' compounds (mostly closed shells), G₀W₀ is off by a mean of 0.25 eV (2.6%) and at most 0.7 eV, which passes the limit of 5% that was set beforehand. Their deeper levels aren't checked.", "On 16 measured polarisabilities (of hydrides, halides, three metallocenes and OsO4), ωB97M-V is off by a mean of 0.31 Å³ (3.6%), which passes the limit of 6% that was set beforehand, as do its trends. It had no case like this one, so this counts as unchecked."], "vertical_ionisation_energy_eV": {"ωB97M-V": 10.79, "PBE0-D3(BJ)": 10.6, "r²SCAN-D4": 10.44, "B2GP-PLYP-D3(BJ)": 10.66, "CCSD(T)": 10.72}, "Hartree–Fock_orbitals_[binding_eV,kinetic_eV,electrons]": [[11.8, 31.1, 2, "moved to the ionisation energy"], [12.8, 23.5, 2], [13.0, 23.0, 4], [13.6, 22.0, 6], [14.3, 25.8, 4], [15.0, 23.4, 2], [15.5, 24.7, 4], [25.4, 33.3, 2], [29.5, 15.8, 6], [46.8, 43.0, 6], [83.5, 33.2, 2], [305.1, 435.9, 2]], "BEB_cross_section_Å²": {"12 eV": 0.136, "15 eV": 1.41, "20 eV": 5.41, "30 eV": 10.5, "50 eV": 14.6, "70 eV": 15.4, "100 eV": 14.9, "200 eV": 11.7, "500 eV": 6.77, "1000 eV": 4.08}, "its_peak": {"eV": 72, "Å²": 15.4}, "BEB_rate_coefficient_for_Maxwellian_electrons_m³_per_s": {"kT = 2 eV": {"value": 2e-16, "with_the_methods'_highest_and_lowest_ionisation_energies": [2e-16, 2.2e-16]}, "kT = 3 eV": {"value": 2.2e-15, "with_the_methods'_highest_and_lowest_ionisation_energies": [2.2e-15, 2.3e-15]}, "kT = 5 eV": {"value": 1.8e-14, "with_the_methods'_highest_and_lowest_ionisation_energies": [1.8e-14, 1.8e-14]}, "kT = 10 eV": {"value": 1e-13, "with_the_methods'_highest_and_lowest_ionisation_energies": [1e-13, 1e-13]}}, "on_G₀W₀'s_levels": {"G₀W₀_levels_[binding_eV,kinetic_eV,electrons,make-up]": [[10.9, 31.7, 2, "66% C 2p"], [12.0, 23.8, 2, "100% Cl 3p"], [12.3, 23.4, 4, "94% Cl 3p"], [12.7, 22.4, 6, "88% Cl 3p"], [13.3, 25.9, 4, "81% Cl 3p"], [14.0, 23.5, 2, "83% Cl 3p"], [14.5, 25.1, 4, "55% C 2p, 34% H 1s"], [22.2, 34.0, 2, "51% C 2s, 40% H 1s"], [24.8, 15.8, 6, "89% Cl 3s"], [42.6, 43.0, 6, "97% Hf 5p", "DFT's"], [74.8, 33.6, 2, "98% Hf 5s", "DFT's"], [279.2, 435.5, 2, "99% C 1s", "DFT's"]], "BEB_cross_section_Å²": {"12 eV": 0.124, "15 eV": 2.26, "20 eV": 6.73, "30 eV": 12.4, "50 eV": 16.7, "70 eV": 17.4, "100 eV": 16.7, "200 eV": 12.9, "500 eV": 7.41, "1000 eV": 4.45}, "its_peak": {"eV": 69, "Å²": 17.4}, "BEB_rate_coefficient_for_Maxwellian_electrons_m³_per_s": {"kT = 2 eV": 2.9e-16, "kT = 3 eV": 3e-15, "kT = 5 eV": 2.2e-14, "kT = 10 eV": 1.2e-13}, "agreement": "Its first level, at 10.86 eV, is 1% above ωB97M-V's vertical ionisation energy. Its peak is 13% above that on Hartree–Fock's levels, and its rate at kT = 3 eV is 34% above theirs."}, "in_ωB97M-V": {"dipole_moment_D": 1.09, "mean_polarisability_Å³": 14.0}, "atoms_in_ωB97X-D3(BJ)_Å": "Hf 0.000 0.000 0.000; C -1.257 -1.347 -1.159; H -1.989 -0.787 -1.752; H -1.805 -2.034 -0.504; H -0.652 -1.948 -1.848; Cl -1.453 1.222 1.347; Cl 1.430 -1.369 1.224; Cl 1.114 1.319 -1.562", "run_times": ["ωB97X-D3(BJ) relaxations of a neutral species, with its vibrations, and its single points in four functionals and with spin–orbit coupling, and its ions at that structure, its Hartree–Fock orbitals and its dipole in small fields, in PySCF (8 atoms): 742 s on 8 vCPUs (AMD EPYC).", "ωB97X-D3(BJ) single points of a neutral and its cation, with the neutral's Hartree–Fock orbitals and G0W0 levels, in PySCF (8 atoms): 101 s on 4 vCPUs (AMD EPYC)."]}